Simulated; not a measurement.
{"formula": "BaAg6Au6", "space_group": "Immm", "property": "Bader charges", "method": {"name": "r²SCAN, with Bader's analysis of the density", "program": "our DFT code", "known_error": "In our tests on over 100 crystals, our DFT code's and VASP's mean charges of an element differed by 0.01 e in the median, and by about 0.3 e at most, in perchlorates, where our DFT code's match a calculation with all the electrons."}, "notes": ["Sites are numbered by element in the order of the structure's list, and are given only where an element's atoms differ by 0.05 e or more.", "A Bader charge is not an oxidation state: in a salt it's usually smaller, and in an alloy it also counts how the atoms share the space.", "Our own script averages the atoms' charges, and gives any maximum of the density on a bond between two like atoms of a non-metal or metalloid to those atoms.", "Electrons between the atoms, as in an electride, count as an atom's unless the density has a maximum there.", "The values leave out spin–orbit coupling."], "structure": {"cell": {"a": 5.537, "b": 9.617, "c": 9.663}, "sites": [["Ba", "2a", 0, 0, 0], ["Ag", "4g", 0, 0.3566, 0], ["Ag", "4h", 0, 0.2711, 0.5], ["Ag", "4i", 0, 0, 0.357], ["Au", "4j", 0.5, 0, 0.2237], ["Au", "8k", 0.25, 0.25, 0.25]], "relaxed_in": "r²SCAN", "starting_structure": "a calculated one from the Alexandria database"}, "values": {"mean_charges_e": {"Ba": 1.39, "Ag": 0.1, "Au": -0.33}, "charges_of_unlike_sites_e": {"Ag1": 0.11, "Ag2": 0.07, "Ag3": 0.12}, "mean_basin_volumes_Å3": {"Ba": 24.7, "Ag": 18.3, "Au": 20.5}}, "ground_state": {"method": "r²SCAN", "program": "our DFT code", "energy_above_hull_meV_per_atom": 28, "magnetic_order": "none"}, "run_times": {"this_property": ["Our DFT code, r²SCAN single point with Bader charges (13 atoms, 375 k-points): 16 s on 16 vCPUs (AMD EPYC)."]}}